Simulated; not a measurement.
{"formula": "Y2CoCu3Ga4", "space_group": "P-4m2", "property": "altermagnetism and spin splitting", "method": {"name": "r²SCAN", "program": "dft", "known_error": "Its classing of a given order agreed with a second analysis for all 137 antiferromagnets in our tests, so it is as sure as the calculated order and structure."}, "notes": ["In the calculated order, spins are opposed in all of the Co–Co pairs at 4.08 Å and in none at 5.77 Å. The real crystal's pattern can be another.", "The remaining notes are on the crystal's structure and ground state.", "r²SCAN puts the magnetic metals Cr, Fe and Co too low in energy beside many of their compounds, so one that has been made can seem unstable, most of all where that element is among its competing phases.", "r²SCAN can give a metal moments that are too large, or that the real one lacks, and can choose the wrong order."], "values": {"is_altermagnet": false, "largest_spin_moment_within_a_sphere_μB": 1.56}, "structure": {"cell": {"a": 4.081, "c": 10.025}, "sites": [["Y", "2g", 0, 0.5, 0.243], ["Co", "1a", 0, 0, 0], ["Cu", "1b", 0.5, 0.5, 0], ["Cu", "2g", 0, 0.5, 0.6359], ["Ga", "1c", 0.5, 0.5, 0.5], ["Ga", "1d", 0, 0, 0.5], ["Ga", "2g", 0, 0.5, 0.8736]], "relaxed_in": "r²SCAN", "starting_structure": "a calculated one from the Alexandria database"}, "ground_state": {"method": "r²SCAN", "program": "dft", "energy_above_hull_meV_per_atom": 19, "magnetic_order": "antiferromagnetic"}, "notes_on_the_results": {"notes": ["It isn't an altermagnet, since a translation takes one spin's atoms to the other's, which makes the two spins' bands the same at every k-point. None of the orders that were searched is one."]}}